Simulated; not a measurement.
{"material": "A free film of polar orthorhombic (Pca2₁) ZrO2 with (001) faces, 4 layers of cations thick, at its crystal's own lattice, with 1 × (F⁻ added on the polarisation's positive face and O replaced by F on its negative one) in the cell", "series": ["A free film of polar orthorhombic (Pca2₁) ZrO2 with (001) faces, at its crystal's own lattice, with 1 × (F⁻ added on the polarisation's positive face and O replaced by F on its negative one) in the cell. What changes is the thickness.", "A free film of polar orthorhombic (Pca2₁) ZrO2 with (001) faces, 4 layers of cations thick, at its crystal's own lattice. What changes is what cancels the polarisation's bound charge.", "A free film of a compound in the phase polar orthorhombic (Pca2₁) with (001) faces, 4 layers of cations thick, at its crystal's own lattice, with 1 × (F⁻ added on the polarisation's positive face and O replaced by F on its negative one) in the cell. What changes is the compound."], "method": "Plane-wave PAW DFT in VASP 6.6.1, with static nuclei and a 600 eV cutoff, on a neutral periodic film of Zr8O15F2 with 14 Å of vacuum and a dipole correction. It was cut from the crystal's r²SCAN+rVV10 structure (indexed on a cell of 5.273, 5.062 and 5.085 Å at 90.0°, 90.0° and 90.0°), with a face of 5.062 × 5.273 Å at 90.0°. Energies are on a 2×2 k-mesh that is shifted off Γ. Levels are on a 2×2 one with Γ, which can miss a band's edge, and so are HSE06's energies, as differences from r²SCAN+rVV10's. One-shot HSE06 is HSE06's energy and levels on r²SCAN+rVV10's orbitals, without self-consistency. There is no vibrational energy, substrate or electrode. The learned potential PET-MAD, with an electrostatic term of ours, relaxed 768 arrangements of a face on 1 cut of the crystal, with the inside held, and then 12 whole films. It also relaxed 1 start made from the forms that like films take at another thickness or strain, in a smaller cell or in a like compound. With steps from PET-MAD, r²SCAN+rVV10 relaxed 1 structure. No larger cell was searched, and no other phase unless this film or a like one fell into it. Every atom was free, with no symmetry. The other functionals' values are single points on that structure and on its crystal's. By our own marks, a film keeps its phase if at most a twentieth of its middle layers' bonds break, as few are new, and as vectors they lie within 0.35 Å of the crystal's on average. A bond that moves by over 1.2 Å counts as broken.", "known_errors": ["We have no measured energy for this sort of ending.", "The crystals' ionisation energies in HSE06, one-shot or self-consistent, against 9 from photoemission on oxides and GaN: 7% off on average (our mark is 10%), and 3 are too large in size; the changes between them are 71% off (mark 50%), and 24 of 27 go the right way. This missed our marks.", "A search with twice the effort, from another seed, found a lower form, by over 0.02 J/m², in 3 of 34 films with an ending or moved ions that keep their phase. The largest gain was 0.09 J/m², or 8% of their mean surface energy.", "The records give the forms so found, but a film with no such start may have missed as much.", "In PBEsol, Quantum ESPRESSO's energies for each area differ from VASP's by 1.1% on average, in 82 of our bare films.", "On average over the 319 of our bare ZrO2 films that had both, one-shot HSE06 differs from self-consistent HSE06 by 0.2% in the energy for each area, +0.05 eV (+0.6%) in the ionisation energy and +0.12 eV (+2.4%) in the gap."], "doubts": ["Some of these results are doubtful; see the notes after them."], "thickness_at_the_crystal's_density_nm": 1.02, "r²SCAN+rVV10_phase": "Of the 42 bonds that its middle has as cut, it has broken 0, and it has made 0 new. As vectors they lie 0.18 Å from the crystal's. The coordination there is 6.7. So it keeps its phase.", "energies": {"about": "The film's energy over that of its crystal and the gases, for the area of its two faces, so it's their mean. The cell takes up 2 HF and gives off 1 H2O, as free molecules at 0 K.", "surface_energy_J_per_m2": {"r²SCAN+rVV10": 1.18, "r²SCAN": 0.978, "PBEsol": 0.953, "LDA": 1.091, "one-shot HSE06": 0.928, "HSE06": 0.926, "spread_as_percent_of_the_main_value": 22}, "the_compound's_usual_phase": "monoclinic (P2₁/c)", "the_film's_energy_over_that_phase's_crystal_and_the_gases_meV_per_cation": {"r²SCAN+rVV10": 526.1, "r²SCAN": 457.4, "PBEsol": 449.2, "LDA": 494.6, "one-shot HSE06": 448.9, "HSE06": 448.4}, "its_own_crystal's_part_of_that_meV_per_cation": {"r²SCAN+rVV10": 34.8, "r²SCAN": 50.0, "PBEsol": 52.3, "LDA": 40.1, "one-shot HSE06": 62.4, "HSE06": 62.7}, "energy_of_the_change_from_the_bare_film_eV": {"for": "each pair of charges", "r²SCAN+rVV10": -1.812, "r²SCAN": -1.57, "PBEsol": -1.507, "LDA": -2.091, "one-shot HSE06": -1.286, "HSE06": -1.292, "methods_agree_on_the_sign": "yes"}}, "r²SCAN+rVV10_stress": {"about": "The film's stress beyond its crystal's, as the mean of its two faces. It's positive where a face would shrink, and x is along the cell's first axis.", "surface_stress_N_per_m": {"xx": 1.68, "yy": -0.52, "xy": 2.3}}, "r²SCAN+rVV10_polarisation": {"the_crystal's_bound_charge_by_formal_charges": "0.91 e on each face of the cell (55 μC/cm²), positive on the bottom", "opposite_charge_of_the_moved_ions_e": 1, "cations'_mean_shift_against_the_anions_along_x_y_and_the_normal_A": {"in_the_crystal": [0.0, 0.0, -0.289], "in_the_film's_middle": [0.024, -0.007, -0.334]}, "about_that_shift": "The film's is the crystal's, plus the mean change in each middle cation's offset from the centre of the 8 anions that are its nearest in the unstrained crystal.", "that_shift_in_the_middle_along_the_crystal's_as_percent_of_it": 116}, "levels_eV": {"the_top's_vacuum_over_the_bottom's": {"r²SCAN+rVV10": 1.13, "r²SCAN": 1.13, "PBEsol": 1.05, "LDA": 1.06, "HSE06": 1.15}, "about_the_edges": "Against the vacuum beside each face. The film's own edges are its last filled and first empty levels, wherever in the film they lie. The crystal's edges are those of the bulk, placed by the mean potential at the middle layers' cations, so they leave out surface states and confinement.", "the_film's_own_edges": {"r²SCAN+rVV10": {"top": {"ionisation_energy": 7.35, "electron_affinity": 3.83}, "bottom": {"ionisation_energy": 6.23, "electron_affinity": 2.7}, "gap": 3.53}, "one-shot HSE06": {"top": {"ionisation_energy": 8.13, "electron_affinity": 3.36}, "bottom": {"ionisation_energy": 7.0, "electron_affinity": 2.24}, "gap": 4.77}, "HSE06": {"top": {"ionisation_energy": 8.11, "electron_affinity": 3.44}, "bottom": {"ionisation_energy": 6.96, "electron_affinity": 2.29}, "gap": 4.67}}, "the_crystal's_edges": {"r²SCAN+rVV10": {"top": {"ionisation_energy": 7.9, "electron_affinity": 3.52}, "bottom": {"ionisation_energy": 6.78, "electron_affinity": 2.39}, "gap": 4.38}, "one-shot HSE06": {"top": {"ionisation_energy": 8.65, "electron_affinity": 3.04}, "bottom": {"ionisation_energy": 7.52, "electron_affinity": 1.91}, "gap": 5.61}, "HSE06": {"top": {"ionisation_energy": 8.65, "electron_affinity": 3.14}, "bottom": {"ionisation_energy": 7.5, "electron_affinity": 1.99}, "gap": 5.51}}}, "r²SCAN+rVV10_structure": {"about": "Coordinations are Hoppe's effective ones, with their weighted bond lengths. An anion's charge is Bader's, with its hydrogens'. A face's anions are those down to 1.2 Å under its outer layer of cations.", "space_group_within_0.05_A": "P1", "its_cut_leaves_two_like_faces": false, "the_crystal": {"coordination": 6.8, "bond_A": 2.148, "bader_charge_e": 2.68, "anions": ["4 O on 3 cations at 2.12 Å, -1.33 e", "4 O on 4 cations at 2.19 Å, -1.35 e"]}, "layers_of_cations_from_the_top": {"coordination": [5.7, 6.6, 6.9, 5.4], "bond_A": [2.101, 2.148, 2.157, 2.075], "bader_charge_e": [2.65, 2.68, 2.68, 2.65]}, "spacings_between_them_A": [2.503, 2.539, 2.403], "their_changes_from_the_crystal's_percent": [-1.5, -0.1, -5.5], "each_face's_anions_and_any_foreign_ones_inside": {"top": ["1 F on 2 cations at 2.16 Å, -0.77 e", "1 O on 2 cations at 1.99 Å, -1.20 e", "2 O on 3 cations at 2.18 Å, -1.35 e"], "bottom": ["1 F on 2 cations at 2.26 Å, -0.79 e", "1 O on 2 cations at 2.02 Å, -1.28 e", "1 O on 3 cations at 2.17 Å, -1.26 e", "2 O on 4 cations at 2.19 Å, -1.36 e"]}, "cell_A": [[5.062, 0.0, 0.0], [0.0, 5.273, 0.0], [0.0, 0.0, 24.0]], "fractional_positions": {"F": "0.4644 0.2839 0.7088; 0.4380 0.2273 0.2912", "O": "0.5083 0.7855 0.7043; 0.9240 0.3770 0.6346; 0.0579 0.8721 0.6317; 0.4536 0.2433 0.6045; 0.5353 0.7478 0.6002; 0.0877 0.6279 0.5282; 0.9183 0.1306 0.5255; 0.4606 0.2694 0.5000; 0.5464 0.7704 0.4958; 0.0907 0.8922 0.4285; 0.9004 0.4069 0.4268; 0.4349 0.2545 0.3956; 0.5320 0.7490 0.3860; 0.8747 0.1076 0.3409; 0.0697 0.6376 0.3216", "Zr": "0.7016 0.0233 0.6566; 0.2906 0.5532 0.6558; 0.7468 0.4680 0.5536; 0.2627 0.9777 0.5502; 0.2720 0.5405 0.4480; 0.7260 0.0431 0.4442; 0.2328 0.9768 0.3460; 0.7464 0.4584 0.3459"}}, "notes_on_the_results": {"doubts": ["The bare film leaves this phase, so the energy of the change from it includes that, and is only rough. "]}, "run_times": ["a crystal's r²SCAN+rVV10 relaxation in VASP, with steps from PET-MAD, 10 runs (12 to 24 atoms): 274 to 1,537 s each on 16 vCPUs (AMD EPYC, Intel Xeon).", "a search of the faces with the learned potential PET-MAD, 5 runs (24 to 25 atoms): 143 to 666 s each on 16 vCPUs (AMD EPYC, Intel Xeon).", "a film's r²SCAN+rVV10 relaxation in VASP, with steps from PET-MAD, 8 runs (24 to 25 atoms): 262 to 2,157 s each on 16 vCPUs (AMD EPYC, Intel Xeon).", "relaxations with the learned potential PET-MAD, 3 runs (24 to 25 atoms): 30 to 35 s each on 8 vCPUs (AMD EPYC, Intel Xeon).", "a film's single points in VASP, in r²SCAN+rVV10, r²SCAN, PBEsol and the LDA, with Bader's charges by critic2, 2 runs (24 to 25 atoms): 291 to 325 s each on 16 vCPUs (AMD EPYC, Intel Xeon).", "a film's one-shot HSE06 single point in VASP, after one in r²SCAN+rVV10, 2 runs (24 to 25 atoms): 175 to 201 s each on 16 vCPUs (AMD EPYC, Intel Xeon).", "a film's HSE06 single point in VASP, after one in r²SCAN+rVV10, 2 runs (24 to 25 atoms): 1,262 to 1,769 s each on 16 vCPUs (AMD EPYC, Intel Xeon).", "a crystal's single points in VASP, in r²SCAN+rVV10, r²SCAN, PBEsol and the LDA, with Bader's charges by critic2 (12 atoms): 222 s on 8 vCPUs (AMD EPYC).", "a crystal's one-shot HSE06 single point in VASP, after one in r²SCAN+rVV10, 3 runs (12 atoms): 152 to 197 s each on 8 vCPUs (AMD EPYC).", "a crystal's HSE06 single point in VASP, after one in r²SCAN+rVV10 (12 atoms): 718 s on 16 vCPUs (AMD EPYC).", "a crystal's single points in VASP, in r²SCAN+rVV10, r²SCAN, PBEsol and the LDA, with Bader's charges by critic2, 2 runs (12 atoms): 179 to 240 s each on 16 vCPUs (AMD EPYC).", "a crystal's HSE06 single point in VASP, after one in r²SCAN+rVV10, 2 runs (12 atoms): 1,148 to 1,197 s each on 32 vCPUs (AMD EPYC).", "a crystal's r²SCAN+rVV10 relaxation in VASP, with steps from PET-MAD, 2 runs (12 atoms): 330 to 446 s each on 8 vCPUs (Intel Xeon).", "a molecule's r²SCAN+rVV10 relaxation in VASP, and its single points in the other functionals, 2 runs (2 to 3 atoms): 457 to 496 s each on 16 vCPUs (AMD EPYC)."]}